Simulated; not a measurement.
{"formula": "Ba6BiB3S12", "space_group": "P2_1/c", "property": "relaxed structure and ground state", "method": {"name": "PBE", "program": "VASP 6.6.1", "in_general": "The crystal is relaxed with density functional theory in VASP, a plane-wave PAW code, using PBE, a GGA functional, with spin. DFT starts from a learned potential's guess (PET-MAD or PET-OMat) where that lies near the starting structure, and from the starting structure too where the guess goes far. A few collinear magnetic orders are tried wherever a moment survives, and the relaxation keeps the starting symmetry unless such an order lowers it. All this is at 0 K, for perfectly ordered crystals, without zero-point energy, spin–orbit coupling, a Hubbard U or long-range dispersion forces. VASP gives the energies, forces and stresses, and our own optimiser moves the atoms and the cell, with the stress corrected for the finite cutoff.", "caveats": ["Spin–orbit coupling, which is left out, may narrow this gap. In our tests on 266 insulators with bismuth, pooled over methods from PBE and r²SCAN to hybrids and G₀W₀, it took 0.45 eV off the gap in the median, and up to 1.7."]}, "structure": {"cell": {"a": 13.048, "b": 21.271, "c": 8.543, "beta": 102.09}, "sites": [["Ba", "4e", 0.0127, 0.1558, 0.358], ["Ba", "4e", 0.108, 0.6334, 0.6661], ["Ba", "4e", 0.2609, 0.0817, 0.0617], ["Ba", "4e", 0.2673, 0.0101, 0.5562], ["Ba", "4e", 0.3686, 0.639, 0.4086], ["Ba", "4e", 0.4892, 0.6637, 0.9639], ["Bi", "4e", 0.2589, 0.2481, 0.7355], ["B", "4e", 0.0568, 0.0075, 0.7675], ["B", "4e", 0.2446, 0.7216, 0.0288], ["B", "4e", 0.4722, 0.5295, 0.7341], ["S", "4e", 0.079, 0.0156, 0.2454], ["S", "4e", 0.0939, 0.0858, 0.7083], ["S", "4e", 0.1013, 0.2054, 0.0268], ["S", "4e", 0.1526, 0.7302, 0.3928], ["S", "4e", 0.1622, 0.5473, 0.3497], ["S", "4e", 0.2233, 0.637, 0.0337], ["S", "4e", 0.2622, 0.1502, 0.4136], ["S", "4e", 0.339, 0.5558, 0.7345], ["S", "4e", 0.362, 0.7457, 0.6575], ["S", "4e", 0.3994, 0.2064, 0.0926], ["S", "4e", 0.4337, 0.0859, 0.8149], ["S", "4e", 0.4923, 0.5513, 0.2093]], "relaxed_in": "PBE", "starting_structure": "a measured one from the Crystallography Open Database", "before_relaxation": {"space_group": "P2_1/c", "cell": {"a": 12.946, "b": 21.17, "c": 8.421, "beta": 101.69}, "sites": [["Ba", "4e", 0.0121, 0.1581, 0.3697], ["Ba", "4e", 0.1096, 0.6322, 0.659], ["Ba", "4e", 0.2637, 0.0824, 0.0614], ["Ba", "4e", 0.2684, 0.012, 0.5496], ["Ba", "4e", 0.369, 0.6377, 0.4052], ["Ba", "4e", 0.4862, 0.6665, 0.9697], ["Bi", "4e", 0.26, 0.247, 0.738], ["B", "4e", 0.057, 0.0057, 0.7698], ["B", "4e", 0.2371, 0.7207, 0.0279], ["B", "4e", 0.472, 0.5306, 0.7349], ["S", "4e", 0.0785, 0.0187, 0.2383], ["S", "4e", 0.0923, 0.0848, 0.7096], ["S", "4e", 0.1096, 0.2049, 0.0266], ["S", "4e", 0.135, 0.7372, 0.3934], ["S", "4e", 0.1645, 0.5486, 0.3459], ["S", "4e", 0.2303, 0.6353, 0.0316], ["S", "4e", 0.2629, 0.1525, 0.4189], ["S", "4e", 0.3371, 0.5563, 0.7297], ["S", "4e", 0.3468, 0.74, 0.659], ["S", "4e", 0.4086, 0.206, 0.1158], ["S", "4e", 0.4334, 0.0874, 0.8146], ["S", "4e", 0.4934, 0.5497, 0.2036]]}}, "values": {"volume_Å3_per_atom": 26.35, "density_g_per_cm3": 4.15, "formation_energy_eV_per_atom": -1.425, "band_gap_eV": 2.54, "least_direct_gap_eV": 2.56, "magnetic_order": "none"}, "measured": ["The calculation began from the structure of COD 4342933 (Li et al., Inorganic Chemistry, 2015, doi:10.1021/acs.inorgchem.5b00189)."], "notes_on_the_results": {"notes": ["Relaxed Ba₆BiB₃S₁₂: space group P2_1/c, 88 atoms in the primitive cell, 26.35 Å³ per atom, 4.15 g/cm³", "Neighbours: Ba1 and Ba2 have 8 S at 3.13 to 3.47 Å [1 more S at 4.10 to 4.12 Å]. Ba3 and Ba6 have 9 S at 3.17 to 3.87 Å. Ba4 has 8 S at 3.18 to 3.39 Å. Ba5 has 9 S at 3.12 to 3.40 Å. Bi has 4 S (3 at 2.59 to 2.64 and 1 at 3.33 Å) [BiS₃ trigonal pyramid; 1 more S at 3.46 Å]. B1, B2 and B3 have 3 S at 1.80 to 1.84 Å. S1, S2, S4, S9, S11 and S12 have 1 B at 1.80 to 1.84 Å and 4 Ba at 3.12 to 3.47 Å. S3 and S7 have 1 Bi at 2.62 to 2.64 Å and 4 Ba at 3.19 to 3.44 Å. S5, S6 and S8 have 1 B at 1.82 to 1.83 Å and 5 Ba at 3.18 to 3.69 Å. S10 has 2 Bi at 2.59 and 3.33 Å and 4 Ba (3 at 3.19 to 3.35 and 1 at 3.87 Å). The shortest Ba–B distance is 3.45 Å and Ba–Bi 3.91 Å.", "DFT ends in this structure both from the starting structure and from a learned potential's guess.", "Formation energy: −1.425 eV per atom, from bcc Ba (space group Im-3m), rhombohedral Bi (space group R-3m), α-rhombohedral B (space group R-3m) and orthorhombic S₈ (space group Fddd).", "Magnetism: no moments survive from a start with parallel spins.", "Band gap (PBE): 2.54 eV, indirect, from the zone-boundary point k = (0.5, 0, 0) to a point near k = (0.06, 0, −0.12). At their nearest, the two edges' k-points lie 0.26 Å⁻¹ apart. The least direct gap is 2.56 eV, at a point near k = (0.06, 0, −0.12). Spin–orbit coupling, which is left out, may narrow this gap. In our tests on 266 insulators with bismuth, pooled over methods from PBE and r²SCAN to hybrids and G₀W₀, it took 0.45 eV off the gap in the median, and up to 1.7. Here k is in the reciprocal axes of the conventional cell."]}, "run_times": {"this_calculation": ["The learned potential PET-MAD, first guess at the structure, which DFT may not use (88 atoms): 37 s on 4 vCPUs (AMD EPYC).", "VASP, PBE single point, 3 runs (88 atoms): from 19 min (4 k-points, spin-polarised, light settings) to 38 min (12 k-points) on 32 vCPUs (AMD EPYC), summing to 77 min.", "The learned potential PET-OMat, finite-difference Hessian to precondition DFT's relaxation, 2 runs (88 atoms): 31 to 35 s each on 4 vCPUs (AMD EPYC).", "VASP, PBE relaxation, 2 runs (88 atoms): 43 min (3 k-points, 7 steps) and 53 min (4 k-points, 4 steps) on 32 vCPUs.", "VASP, PBE single point with band energies (88 atoms, 6 k-points, bands at 124 k-points): 6.2 h on 32 vCPUs (AMD EPYC).", "Together these used 292 vCPU-hours."]}}